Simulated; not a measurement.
{"formula": "KCaH3", "space_group": "Pnma", "property": "effective masses", "method": {"name": "r²SCAN without spin–orbit coupling or phonons, as the bare bands' conductivity masses, averaged over each edge's carriers at 300 K", "program": "The DFT code and BoltzTraP2 26.3.1", "known_error": "We have no test on bands as narrow as its holes', whose masses depend strongly on the functional, and whose real carriers often hop as small polarons, while in our tests the electrons' masses of 12 semiconductors were 8% off HSE06's."}, "notes": ["A carrier's mass is the harmonic mean over directions.", "The distance to the next band is the least at one k-point, among the states within 0.1 eV of the edge.", "The remaining notes are on the crystal's structure and ground state.", "The gap in r²SCAN is typically 20 to 30% too narrow, by our tests."], "structure": {"cell": {"a": 6.282, "b": 8.884, "c": 6.283}, "sites": [["K", "4c", 0.0151, 0.25, 0.4969], ["Ca", "4a", 0, 0, 0], ["H", "4c", 0.4883, 0.25, 0.5548], ["H", "8d", 0.2231, 0.5287, 0.723]], "relaxed_in": "r²SCAN", "starting_structure": "a calculated one from the Materials Project"}, "values": {"electron_mass_mₑ": 0.6, "electron_masses_by_direction_mₑ": {"along c": 0.5, "along a": 0.53, "along b": 0.88}, "electron_density_of_states_mass_mₑ": 0.68, "effective_density_of_conduction_states_at_300_K_per_cm3": 1.4e+19, "conduction_bottom_at": "Γ", "distance_to_the_next_conduction_band_eV": 0.0, "hole_mass_mₑ": 20, "hole_masses_by_direction_mₑ": {"along a": 15, "along b": 21, "along c": 26}, "hole_density_of_states_mass_mₑ": 23, "effective_density_of_valence_states_at_300_K_per_cm3": 2.8e+21, "valence_top_at": "Γ", "distance_to_the_next_valence_band_eV": 0.0}, "ground_state": {"method": "r²SCAN", "program": "dft", "energy_above_hull_meV_per_atom": 34, "magnetic_order": "none"}, "notes_on_the_results": {"notes": ["Two bands meet at the valence top, to within 5 meV."]}, "run_times": {"this_property": ["r²SCAN single point with band energies, 5 runs (20 atoms, 36 k-points): from 10 s (bands at 36 k-points) to 32 s (bands at 320 k-points) on 16 vCPUs, summing to 89 s.", "r²SCAN single point with band energies (20 atoms, 36 k-points, bands at 21 k-points): 12 s on 4 vCPUs (Intel Xeon).", "BoltzTraP2, band interpolation and Boltzmann transport (20 atoms, 11 bands, 492 irreducible k-points): 16 s on 4 vCPUs (AMD EPYC).", "Together these used 26 vCPU-minutes."]}}